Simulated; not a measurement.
{"formula": "C10H12N2O7", "space_group": "P1", "property": "Bader charges", "method": {"name": "r²SCAN+rVV10, with Bader's analysis of the density", "program": "our DFT code", "known_error": "In our tests on over 100 crystals, our DFT code's and VASP's mean charges of an element differed by 0.01 e in the median, and by about 0.3 e at most, in perchlorates, where our DFT code's match a calculation with all the electrons."}, "notes": ["Sites are numbered by element in the order of the structure's list, and are given only where an element's atoms differ by 0.05 e or more.", "A Bader charge is not an oxidation state: in a salt it's usually smaller, and in an alloy it also counts how the atoms share the space.", "Our own script averages the atoms' charges, and gives any maximum of the density on a bond between two like atoms of a non-metal or metalloid to those atoms.", "The remaining notes are on the crystal's structure and ground state.", "In a crystal of molecules, the gap in r²SCAN+rVV10 was typically 35 to 45% narrower than by G₀W₀ in our tests."], "values": {"mean_charges_e": {"C": 0.7, "H": 0.34, "O": -1.24, "N": -1.23}, "charges_of_unlike_sites_e": {"C1": 0.57, "C2": 0.51, "C3": 0.3, "C4": 1.68, "C5": 1.71, "C6": -0.01, "C7": -0.02, "C8": 0.57, "C9": 0.0, "C10": 1.74, "H1": 0.52, "H2": 0.66, "H3": 0.07, "H4": 0.5, "H5": 0.1, "H6": 0.51, "H7": 0.13, "H8": 0.66, "H9": 0.12, "H10": 0.64, "H11": 0.13, "H12": 0.07, "O1": -1.24, "O2": -1.24, "O3": -1.23, "O4": -1.23, "O5": -1.27, "O6": -1.2, "O7": -1.27, "N1": -1.16, "N2": -1.29}, "mean_basin_volumes_Å3": {"C": 7.7, "H": 3.9, "O": 16.5, "N": 13.0}}, "structure": {"cell": {"a": 4.44, "b": 6.395, "c": 9.657, "alpha": 81.49, "beta": 90.2, "gamma": 86.96}, "sites": [["C", "1a", 0, 0, 0], ["C", "1a", 0.0081, 0.4248, 0.5234], ["C", "1a", 0.1478, 0.5768, 0.6099], ["C", "1a", 0.228, 0.8751, 0.9285], ["C", "1a", 0.4471, 0.9083, 0.2923], ["C", "1a", 0.6059, 0.2365, 0.1368], ["C", "1a", 0.6359, 0.0189, 0.1795], ["C", "1a", 0.7736, 0.3232, 0.023], ["C", "1a", 0.84, 0.8982, 0.111], ["C", "1a", 0.9214, 0.7533, 0.637], ["H", "1a", 0.1299, 0.3478, 0.7941], ["H", "1a", 0.1359, 0.9647, 0.425], ["H", "1a", 0.1882, 0.3176, 0.4936], ["H", "1a", 0.3275, 0.5515, 0.8138], ["H", "1a", 0.3331, 0.647, 0.5491], ["H", "1a", 0.4704, 0.3754, 0.7163], ["H", "1a", 0.4531, 0.3373, 0.1881], ["H", "1a", 0.5317, 0.8893, 0.787], ["H", "1a", 0.7524, 0.491, 0.9838], ["H", "1a", 0.8017, 0.1622, 0.5841], ["H", "1a", 0.8731, 0.7293, 0.1434], ["H", "1a", 0.9077, 0.5165, 0.4282], ["O", "1a", 0.2741, 0.0409, 0.3534], ["O", "1a", 0.2834, 0.6865, 0.969], ["O", "1a", 0.3633, 0.9842, 0.8222], ["O", "1a", 0.4511, 0.7161, 0.3196], ["O", "1a", 0.7784, 0.7297, 0.7496], ["O", "1a", 0.7872, 0.3087, 0.604], ["O", "1a", 0.8892, 0.9104, 0.5413], ["N", "1a", 0.2748, 0.4552, 0.7414], ["N", "1a", 0.9631, 0.2077, 0.9548]], "relaxed_in": "r²SCAN+rVV10", "starting_structure": "a measured one from the Crystallography Open Database"}, "ground_state": {"method": "r²SCAN+rVV10", "program": "our DFT code", "energy_above_hull_meV_per_atom": 173, "magnetic_order": "none"}, "notes_on_the_results": {"notes": ["The basins leave out 2% of the cell, where the density is under 0.001 electrons per bohr³.", "The remaining notes are on the crystal's structure and ground state.", "Its volume ends 6% smaller than in the measured structure from which it began. The calculation leaves out thermal and zero-point expansion."]}, "run_times": {"this_property": ["Our DFT code, r²SCAN+rVV10 single point with Bader charges (31 atoms, 140 k-points): 26 s on 16 vCPUs (AMD EPYC)."]}}